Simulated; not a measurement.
{"formula": "CuC6N2H4SCl", "space_group": "Ima2", "property": "phonon spectrum", "method": {"name": "harmonic phonons by finite displacements in r²SCAN+rVV10", "program": "Our DFT code for the forces and phonopy 4.13 for the interpolation, with our own scripts for the force constants and sums", "known_error": "In our tests of r²SCAN, 11 of 136 crystals with a measured structure had an imaginary mode, and in 7 crystals whose lowest mode was at 20i to 73i cm⁻¹, VASP's lay within 9 cm⁻¹ of it."}, "notes": ["The LO–TO splitting is from Born charges and ε∞ found by perturbation theory in our DFT code with r²SCAN.", "The zone's boundary is listed only where a wave doubles the cell.", "The dispersion's lines are in the reciprocal axes of the conventional cell, and run from Γ up to the wave that doubles the primitive cell. A point with * is interpolated, which is least sure for the lowest branches, and can make a real mode imaginary. At ζ = 0 the longitudinal modes have their shift for that direction. On a superlattice under 10 Å across, a low mode with * can be off by half or more, as one was in our test of HfVGe. Here the interpolation may well make the lowest modes too soft.", "A negative frequency is an imaginary one.", "Wavevectors q are in the reciprocal axes of the conventional cell.", "The remaining notes are on the crystal's structure and ground state.", "r²SCAN binds monovalent Cu in halides too weakly against divalent Cu and the metal, by 0.3 to 0.5 eV for each Cu atom in our tests against measurement. So it makes the real CuCl, CuBr and CuI unstable, and halides with less Cu too stable.", "r²SCAN+rVV10 puts Cu's and Ag's filled d levels too high, so such a compound's gap is typically 0.6 to 1.1 eV too narrow, and can close."], "caution": "Some of these results are doubtful; see the notes after them.", "structure": {"cell": {"a": 12.108, "b": 3.728, "c": 15.456}, "sites": [["Cu", "4a", 0, 0, 0], ["C", "8c", 0.1323, 0.2376, 0.3085], ["C", "8c", 0.191, 0.1227, 0.8794], ["C", "8c", 0.1914, 0.0973, 0.2408], ["N", "8c", 0.1474, 0.5238, 0.4518], ["H", "8c", 0.043, 0.2559, 0.8082], ["H", "8c", 0.1472, -0.0135, 0.186], ["S", "4b", 0.25, 0.6522, 0.5137], ["Cl", "4a", 0, 0, 0.5948]], "relaxed_in": "r²SCAN+rVV10", "starting_structure": "a measured one from the Crystallography Open Database"}, "values": {"has_imaginary_modes": null, "highest_frequency_cm-1": 3203, "optical_frequencies_at_gamma_cm-1": [31, 46, 47, 62, 78, 81, 91, 94, 102, 107, 108, 126, 130, 162, 175, 184, 189, 193, 209, 211, 214, 218, 245, 300, 313, 406, 420, 423, 446, 496, 505, 506, 528, 558, 560, 614, 618, 666, 678, 747, 764, 779, 785, 835, 837, 849, 862, 863, 873, 876, 901, 924, 929, 953, 992, 998, 1008, 1020, 1031, 1142, 1161, 1164, 1180, 1250, 1268, 1308, 1309, 1349, 1354, 1398, 1400, 1458, 1468, 1503, 1504, 1565, 1566, 1622, 1626, 3170, 3171, 3177, 3178, 3194, 3195, 3202, 3203], "frequencies_at_zone_boundary_cm-1": {"q = (0, 0, 1)": [-17, 26, 30, 55, 61, 63, 65, 67, 77, 82, 92, 94, 106, 108, 121, 133, 162, 178, 185, 190, 202, 208, 209, 217, 218, 245, 300, 310, 406, 421, 422, 445, 499, 502, 506, 528, 558, 560, 615, 616, 667, 677, 747, 764, 781, 785, 837, 837, 849, 862, 863, 872, 877, 900, 923, 932, 953, 992, 998, 1008, 1020, 1030, 1142, 1162, 1163, 1181, 1250, 1268, 1308, 1310, 1350, 1354, 1398, 1401, 1458, 1468, 1503, 1504, 1566, 1566, 1622, 1626, 3170, 3171, 3177, 3179, 3194, 3195, 3202, 3203], "q = (1/2, 0, 1/2)": [19, 19, 36, 36, 63, 63, 77, 77, 89, 89, 100, 100, 110, 110, 135, 135, 145, 145, 183, 183, 194, 194, 216, 216, 242, 242, 305, 305, 419, 419, 433, 433, 500, 500, 514, 514, 559, 559, 616, 616, 672, 672, 752, 752, 784, 784, 840, 840, 859, 859, 870, 870, 877, 877, 927, 927, 973, 973, 1008, 1008, 1023, 1023, 1150, 1150, 1175, 1175, 1260, 1260, 1309, 1309, 1353, 1353, 1399, 1399, 1463, 1463, 1504, 1504, 1565, 1565, 1624, 1624, 3170, 3170, 3178, 3178, 3194, 3194, 3203, 3203], "q = (0, 1/2, 1/2)": [40, 51, 54, 61, 62, 78, 80, 98, 102, 108, 117, 118, 128, 138, 144, 167, 180, 190, 196, 198, 207, 209, 221, 226, 233, 251, 294, 312, 415, 425, 427, 433, 497, 497, 517, 518, 558, 559, 614, 616, 670, 672, 771, 773, 778, 779, 825, 842, 857, 863, 873, 874, 878, 878, 926, 928, 971, 980, 1006, 1009, 1015, 1021, 1151, 1154, 1168, 1173, 1255, 1261, 1308, 1309, 1350, 1352, 1401, 1402, 1462, 1463, 1503, 1503, 1562, 1563, 1623, 1625, 3171, 3171, 3178, 3178, 3198, 3198, 3199, 3199], "q = (1/2, 1/2, 0)": [55, 58, 60, 63, 77, 78, 89, 92, 108, 109, 118, 118, 136, 136, 143, 150, 171, 174, 194, 194, 208, 213, 228, 228, 244, 244, 304, 304, 420, 421, 430, 431, 496, 499, 517, 518, 558, 559, 614, 616, 671, 671, 770, 770, 779, 779, 834, 834, 858, 858, 872, 874, 881, 882, 926, 927, 975, 976, 1008, 1008, 1018, 1018, 1153, 1153, 1169, 1170, 1258, 1258, 1308, 1308, 1351, 1352, 1401, 1401, 1462, 1462, 1503, 1503, 1562, 1563, 1624, 1624, 3171, 3171, 3178, 3178, 3198, 3198, 3199, 3199]}, "dispersion_cm-1": {"(ζ, 0, 0)": {"ζ = 0": [0, 0, 0, 32, 46, 47, 65, 78, 81, 91, 94, 102, 108, 111, 126, 130, 162, 180, 184, 189, 193, 209, 211, 214, 218, 249, 300, 313, 406, 420, 423, 446, 496, 505, 506, 528, 558, 560, 615, 618, 666, 678, 747, 764, 779, 785, 835, 837, 849, 862, 863, 873, 876, 901, 926, 929, 953, 992, 998, 1008, 1020, 1031, 1142, 1161, 1164, 1180, 1252, 1268, 1308, 1309, 1352, 1354, 1398, 1400, 1458, 1468, 1503, 1504, 1565, 1566, 1623, 1626, 3170, 3171, 3177, 3178, 3194, 3195, 3202, 3203], "ζ = 1/2*": [6, 22, 40, 43, 56, 62, 71, 85, 89, 93, 97, 102, 107, 113, 134, 137, 144, 146, 183, 185, 192, 195, 213, 217, 242, 243, 304, 306, 418, 419, 432, 433, 499, 502, 514, 514, 559, 560, 615, 618, 671, 672, 752, 753, 783, 784, 839, 840, 859, 859, 869, 870, 876, 877, 925, 929, 973, 973, 1008, 1008, 1023, 1023, 1150, 1150, 1175, 1175, 1259, 1260, 1308, 1309, 1353, 1353, 1399, 1400, 1463, 1463, 1504, 1504, 1565, 1566, 1624, 1624, 3170, 3170, 3178, 3178, 3194, 3194, 3203, 3203], "ζ = 1": [-17, 26, 30, 55, 61, 63, 65, 67, 77, 82, 92, 94, 106, 108, 121, 133, 162, 178, 185, 190, 202, 208, 209, 217, 218, 245, 300, 310, 406, 421, 422, 445, 499, 502, 506, 528, 558, 560, 615, 616, 667, 677, 747, 764, 781, 785, 837, 837, 849, 862, 863, 872, 877, 900, 923, 932, 953, 992, 998, 1008, 1020, 1030, 1142, 1162, 1163, 1181, 1250, 1268, 1308, 1310, 1350, 1354, 1398, 1401, 1458, 1468, 1503, 1504, 1566, 1566, 1622, 1626, 3170, 3171, 3177, 3179, 3194, 3195, 3202, 3203]}, "(0, ζ, 0)": {"ζ = 0": [0, 0, 0, 31, 47, 47, 62, 78, 81, 91, 96, 102, 107, 109, 126, 130, 162, 175, 189, 193, 200, 209, 211, 214, 222, 245, 300, 313, 408, 420, 423, 446, 496, 505, 506, 528, 557, 560, 614, 618, 666, 678, 756, 763, 779, 785, 835, 837, 849, 862, 863, 873, 876, 901, 924, 929, 953, 992, 998, 1008, 1020, 1031, 1142, 1162, 1164, 1180, 1250, 1268, 1308, 1309, 1349, 1354, 1398, 1400, 1458, 1468, 1503, 1504, 1565, 1566, 1622, 1626, 3170, 3171, 3177, 3178, 3194, 3195, 3202, 3203], "ζ = 1/2*": [38, 53, 55, 61, 62, 78, 80, 99, 101, 108, 118, 119, 127, 138, 144, 167, 180, 190, 195, 199, 206, 211, 221, 226, 233, 251, 294, 312, 415, 425, 427, 433, 495, 499, 517, 518, 558, 559, 613, 616, 670, 672, 771, 773, 778, 779, 825, 842, 857, 863, 872, 875, 878, 878, 926, 928, 971, 980, 1006, 1009, 1015, 1021, 1151, 1154, 1168, 1173, 1255, 1261, 1308, 1309, 1350, 1352, 1401, 1402, 1462, 1463, 1503, 1503, 1562, 1563, 1623, 1625, 3171, 3171, 3178, 3178, 3198, 3198, 3199, 3199], "ζ = 1": [-17, 26, 30, 55, 61, 63, 65, 67, 77, 82, 92, 94, 106, 108, 121, 133, 162, 178, 185, 190, 202, 208, 209, 217, 218, 245, 300, 310, 406, 421, 422, 445, 499, 502, 506, 528, 558, 560, 615, 616, 667, 677, 747, 764, 781, 785, 837, 837, 849, 862, 863, 872, 877, 900, 923, 932, 953, 992, 998, 1008, 1020, 1030, 1142, 1162, 1163, 1181, 1250, 1268, 1308, 1310, 1350, 1354, 1398, 1401, 1458, 1468, 1503, 1504, 1566, 1566, 1622, 1626, 3170, 3171, 3177, 3179, 3194, 3195, 3202, 3203]}, "(0, 0, ζ)": {"ζ = 0": [0, 0, 0, 31, 46, 47, 62, 78, 81, 91, 94, 102, 107, 108, 126, 130, 162, 175, 184, 189, 202, 209, 211, 216, 218, 245, 300, 313, 406, 420, 423, 446, 496, 505, 506, 528, 557, 560, 614, 618, 666, 678, 747, 763, 781, 785, 835, 837, 849, 862, 863, 873, 876, 901, 924, 929, 953, 992, 998, 1008, 1020, 1031, 1142, 1161, 1164, 1181, 1250, 1268, 1308, 1309, 1349, 1354, 1398, 1400, 1458, 1468, 1503, 1504, 1565, 1567, 1622, 1626, 3170, 3171, 3177, 3179, 3194, 3195, 3202, 3203], "ζ = 1/2*": [3, 17, 30, 36, 52, 57, 60, 75, 78, 89, 94, 98, 106, 107, 124, 132, 162, 176, 185, 189, 202, 209, 210, 217, 218, 245, 300, 312, 406, 421, 423, 446, 498, 503, 506, 528, 558, 560, 615, 616, 666, 678, 747, 764, 781, 785, 836, 837, 849, 862, 863, 873, 877, 900, 923, 930, 953, 992, 998, 1008, 1020, 1030, 1142, 1162, 1164, 1181, 1250, 1268, 1308, 1310, 1350, 1354, 1398, 1401, 1458, 1468, 1503, 1504, 1565, 1566, 1622, 1626, 3170, 3171, 3177, 3179, 3194, 3195, 3202, 3203], "ζ = 1": [-17, 26, 30, 55, 61, 63, 65, 67, 77, 82, 92, 94, 106, 108, 121, 133, 162, 178, 185, 190, 202, 208, 209, 217, 218, 245, 300, 310, 406, 421, 422, 445, 499, 502, 506, 528, 558, 560, 615, 616, 667, 677, 747, 764, 781, 785, 837, 837, 849, 862, 863, 872, 877, 900, 923, 932, 953, 992, 998, 1008, 1020, 1030, 1142, 1162, 1163, 1181, 1250, 1268, 1308, 1310, 1350, 1354, 1398, 1401, 1458, 1468, 1503, 1504, 1566, 1566, 1622, 1626, 3170, 3171, 3177, 3179, 3194, 3195, 3202, 3203]}}, "density_of_states": {"bin_width_cm-1": 200, "percent_of_modes": [23, 8, 11, 9, 13, 9, 7, 8, 2, 0, 0, 0, 0, 0, 0, 7, 2], "percent_imaginary": "<0.1"}, "mean_frequency_cm-1": null, "zero_point_energy_meV_per_atom": null, "vibrational_entropy_J_per_K_mol_atoms": null, "isochoric_heat_capacity_J_per_K_mol_atoms": null}, "ground_state": {"method": "r²SCAN+rVV10", "program": "our DFT code", "energy_above_hull_meV_per_atom": 294, "magnetic_order": "none"}, "notes_on_the_results": {"notes": ["The force constants are from frozen waves at 5 distinct wavevectors, on a superlattice that is at least 7 Å across. One more wave was calculated, where the interpolation was imaginary.", "It isn't settled whether any mode is imaginary. The lowest calculated mode is 17i cm⁻¹ at the zone-boundary point q = (0, 0, 1). That mode's stiffness is within the calculation's noise of zero. It has 38% of its kinetic energy on Cu, 25% on C and 22% on Cl, and moves the atoms mostly along b. H moves furthest.", "The optical frequencies at Γ are without the shift of the longitudinal modes, which takes none above the highest.", "The sums over the modes don't count as values, since they need every mode to be real, which is in doubt. With every imaginary mode taken as a real one of the same size, the sums over the zone give a mean frequency of 916 cm⁻¹, a zero-point energy of 170.3 meV per atom, and at 298 K an entropy of 13.7 and a heat capacity of 11.5 J/(K·mol of atoms). The lowest gap in the spectrum runs from 251 to 294 cm⁻¹.", "The remaining notes are on the crystal's structure and ground state.", "Its volume ends 6% smaller than in the measured structure from which it began. The calculation leaves out thermal and zero-point expansion."]}, "run_times": {"this_property": ["Our DFT code, r²SCAN+rVV10 single point, 234 runs: from 11 s (30 atoms, 192 k-points) to 10 min (150 atoms, 80 k-points) on 16 vCPUs, summing to 7.0 h.", "Our DFT code, r²SCAN DFPT permittivity and Born charges with their ground state (30 atoms, 81 k-points, further k-points of its own for the field's response): 29 s on 16 vCPUs (AMD EPYC).", "phonopy, phonon spectrum and thermal properties from given force constants (30 atoms): 10 s on 4 vCPUs (AMD EPYC).", "phonopy, phonon density of states from given force constants (30 atoms): 9 s on 4 vCPUs (Intel Xeon).", "phonopy, phonon dispersion from given force constants (30 atoms): 3 s on 4 vCPUs (AMD EPYC).", "Together these used 112 vCPU-hours."]}}